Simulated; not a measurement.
{"formula": "RuRhPt2", "space_group": "Cm", "property": "electric field gradients and quadrupole couplings", "method": {"name": "r²SCAN", "program": "dft", "known_error": "These runs use's own PAW data, which differ from the ground state's."}, "notes": ["The gradients are for atoms at rest. Vzz is the tensor's principal value of largest size. A coupling is the size of eQVzz/h, for the isotope's tabulated quadrupole moment Q (Stone, IAEA, INDC(NDS)-0833, 2021). A site's number counts its element's sites in the structure's order.", "Spin–orbit coupling is left out, which can move the gradients at and beside Pt. In our tests it moved some heavy elements' by next to nothing, and Bi's in Bi₂Se₃ by over half."], "caution": "Some of these results are doubtful; see the notes after them.", "values": {"sites": {"Ru": {"Vzz_1e21_V_per_m2": 2.19, "asymmetry": 0.85, "isotope": "101Ru", "quadrupole_coupling_size_MHz": 24.4, "highest_NQR_line_MHz": 6.62}, "Rh": {"Vzz_1e21_V_per_m2": 2.04, "asymmetry": 0.56}, "Pt1": {"Vzz_1e21_V_per_m2": -3.45, "asymmetry": 0.34, "Vzz_axis": "at 85° to its shortest bond (to Ru)"}, "Pt2": {"Vzz_1e21_V_per_m2": 1.25, "asymmetry": 0.69, "Vzz_axis": "at 82° to its shortest bond (to Rh)"}}}, "structure": {"cell": {"a": 9.065, "b": 2.725, "c": 4.741, "beta": 99.83}, "sites": [["Ru", "2a", 0, 0, 0], ["Rh", "2a", 0.2579, 0, 0.7654], ["Pt", "2a", 0.5047, 0, 0.5087], ["Pt", "2a", 0.7494, 0, 0.2499]], "relaxed_in": "r²SCAN", "starting_structure": "a calculated one from the Alexandria database"}, "ground_state": {"method": "r²SCAN", "program": "dft", "energy_above_hull_meV_per_atom": 28, "magnetic_order": "none"}, "notes_on_the_results": {"notes": ["By Löwdin's projections in the DFT code, Pt1's d orbitals hold 8.87 electrons, and dxy + dx²−y² − (dxz + dyz)/2 − dz² is −0.10, with z along the axis of Vzz; Pt2's d orbitals hold 8.85 electrons, and dxy + dx²−y² − (dxz + dyz)/2 − dz² is +0.01, with z along the axis of Vzz. These counts move charge from anions to cations, so they compare only between sites with like neighbours, and to about 0.03 electron. A positive imbalance makes Vzz more positive, but uneven p orbitals, which aren't counted, often outweigh it.", "The gradient at Pt1 and Pt2 is what is left of large parts that cancel.", "At Ru and Rh, a coarser mesh of k-points may change the gradient by up to a quarter, or by 0.04 × 10²¹ V/m² where it is small.", "We haven't compared a gradient at Pt1 and Pt2 with measurement, so the known error doesn't cover it.", "Where the asymmetry is near 1, Vzz's sign and axis say little."]}, "run_times": {"this_property": ["r²SCAN single point with electric field gradients (4 atoms, 19,000 k-points): 4.6 min on 16 vCPUs (Intel Xeon).", "r²SCAN single point with electric field gradients on a coarser k-mesh as a check (4 atoms, 7,290 k-points): 5.2 min on 4 vCPUs (Intel Xeon).", "r²SCAN single point (4 atoms, 3,456 k-points): 46 s on 16 vCPUs (Intel Xeon).", "Together these used 1.8 vCPU-hours."]}}